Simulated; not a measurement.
{"formula": "AgScS2", "space_group": "P-3m1", "property": "surface energy and band edges", "of": {"face": "(1 0 -1 1)", "termination": "half a plane of Ag, with S at 1.13 Å beneath it as cut"}, "method": {"name": "r²SCAN on a slab, with HSE06 for the band edges that are marked so", "program": "dft", "known_error": "In our tests on ten faces, ionisation energies were on average 0.4 eV off in HSE06 and 0.8 in r²SCAN, and up to 1.1 and 1.7 too low (MgO), and seven faces' affinities 0.3 and 0.4 eV off on average, and up to 0.9 and 1.2; the surface energy is untested."}, "notes": ["The cut leaves half of one plane on each side, and a face that ends in a whole plane can have very different values.", "The slab is bare and stoichiometric. A learned potential (PET-OMat) chose its cut and starting positions, from which r²SCAN relaxed it, with its middle held. A reconstruction may have been missed.", "The remaining notes are on the crystal's structure and ground state.", "r²SCAN puts Cu's and Ag's filled d levels too high, so such a compound's gap is typically 0.6 to 1.1 eV too narrow, and can close."], "caution": "Some of these results are doubtful; see the notes after them.", "structure": {"cell": {"a": 3.718, "c": 6.434}, "sites": [["Ag", "1a", 0, 0, 0], ["Sc", "1b", 0, 0, 0.5], ["S", "2d", "1/3", "2/3", 0.2739]], "relaxed_in": "r²SCAN", "starting_structure": "a calculated one from the Open Quantum Materials Database", "slab": {"atoms": 56, "thickness_A": 20.2, "surface_cell": {"a": 7.43, "b": 7.44, "gamma": 104.5}}}, "values": {"surface_energy_J_per_m2": 0.49, "ionisation_energy_eV": 5.69, "electron_affinity_eV": 4.42, "ionisation_energy_hse06_eV": 6.04, "electron_affinity_hse06_eV": 4.11, "gap_at_face_eV": 1.28, "tensile_surface_stress_averaged_over_directions_N_per_m": 0.4, "outer_atoms_move_out_from_slab_middle_A": {"Ag": -1.14}}, "ground_state": {"method": "r²SCAN", "program": "dft", "energy_above_hull_meV_per_atom": 0, "magnetic_order": "none"}, "notes_on_the_results": {"notes": ["Relaxing forms new Ag–Ag bonds of 2.82 Å.", "It moves Ag atoms by up to 1.3 Å, so the values are of a face that has rearranged, and may no longer end as it was cut.", "The cut breaks 11.2 Ag–S (2.78 Å) and 7.5 Sc–S (2.59 Å) bonds per nm², besides 3.7 Ag–Sc (3.22 Å) contacts, for the two new faces together."]}, "run_times": {"this_property": ["The learned potential PET-OMat, first guess at the structure, which DFT may not use (4 atoms): 9 s on 4 vCPUs (AMD EPYC).", "The learned potential PET-OMat, screening and relaxations of candidate slabs, 3 runs (at most 128 atoms): from 55 s (1 face) to 4.2 min (12 faces) on 16 vCPUs (AMD EPYC), summing to 6.3 min.", "r²SCAN relaxation in a fixed cell, 5 runs (cell with vacuum): from 20 s (28 atoms, 10 k-points, 7 steps) to 45 s (56 atoms, 9 k-points, 5 steps) on 16 vCPUs (AMD EPYC), summing to 2.6 min.", "r²SCAN single point, 5 runs (cell with vacuum): from 14 s (28 atoms, 18 k-points) to 21 s (40 atoms, 18 k-points) on 16 vCPUs (AMD EPYC), summing to 92 s.", "r²SCAN single point, 5 runs: from 7 s (4 atoms, 198 k-points) to 20 s (40 atoms, 4 k-points, cell with vacuum) on 4 vCPUs (AMD EPYC), summing to 62 s.", "r²SCAN single point with band energies, 2 runs (cell with vacuum): 29 s (40 atoms, 18 k-points, bands at 21 k-points) and 47 s (56 atoms, 9 k-points, bands at 20 k-points) on 16 vCPUs (AMD EPYC).", "r²SCAN single point with band energies, 2 runs (4 atoms, bands at 1 k-point): 4 s (144 k-points) and 5 s (243 k-points) on 4 vCPUs (AMD EPYC).", "HSE06 single point with band energies (4 atoms, 243 k-points, bands at 3 k-points): 15 s on 16 vCPUs (AMD EPYC).", "HSE06 single point, 2 runs (cell with vacuum): 44 s (28 atoms, 8 k-points) and 61 s (40 atoms, 4 k-points) on 16 vCPUs (AMD EPYC).", "Together these used 3.7 vCPU-hours.", "These runs were for 3 cuts of its faces together."]}}